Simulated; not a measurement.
{"formula": "MnSiO3", "space_group": "C2/c", "property": "vacancy", "of": {"defect": "O vacancy", "site": ["O", "8f", 0.1258, 0.2611, 0.1393], "charge": 0}, "method": {"name": "r²SCAN+U (U = 1.7 eV on Mn) supercell, relaxed in a fixed cell", "program": "dft"}, "notes": ["It is in an antiferromagnetic supercell of 120 atoms that repeats every 10.7 Å.", "With a U, the energy of elemental O has a shift that is fitted to measured formation enthalpies.", "In the compound the chemical potential of O is at most its element's, and wherever it is lower, the vacancy costs less by as much.", "Only the neutral defect was calculated, though in a crystal with a gap a charged one may cost less.", "An element's sites are numbered in the order in which the structure lists them.", "The remaining notes are on the crystal's structure and ground state.", "In our tests on oxides of divalent Mn or Ni, the gap in r²SCAN with a U was mostly too narrow, by up to 1.8 eV.", "r²SCAN+U can choose the wrong magnetic order, or give one to a crystal that really has none."], "caution": "Some of these results are doubtful; see the notes after them.", "structure": {"cell": {"a": 9.917, "b": 9.253, "c": 5.362, "beta": 109.28}, "sites": [["Mn", "4e", 0, 0.1018, 0.25], ["Mn", "4e", 0, 0.742, 0.25], ["Si", "8f", 0.2022, 0.4142, 0.2308], ["O", "8f", 0.1245, 0.0892, 0.661], ["O", "8f", 0.1258, 0.2611, 0.1393], ["O", "8f", 0.1477, 0.4832, 0.4637]], "relaxed_in": "r²SCAN+U (U = 1.7 eV on Mn)", "starting_structure": "a calculated one from the Materials Project"}, "values": {"formation_energy_with_its_atom_put_in_its_element_eV": 5.8, "element_as": "O₂'s fitted energy", "change_of_net_moment_muB": 0.0}, "ground_state": {"method": "r²SCAN+U", "program": "dft", "energy_above_hull_meV_per_atom": 5, "magnetic_order": "antiferromagnetic"}, "notes_on_the_results": {"notes": ["Of the sites that DFT relaxed, the cheapest is O2.", "Relaxing moves the nearest atom, Si, by 0.23 Å inwards. The only distance that shortens by 0.4 Å or more, to under 3.6 Å, is Mn–O, from 2.84 to 2.33 Å.", "The crystal's gap in r²SCAN+U is 3.22 eV, and the vacancy leaves 2.0 electrons in it, about 0.3 eV above the valence band.", "Taken as a simple anion's, the vacancy frees two electrons. A U can hold them on single atoms, so relaxations were started with them on chosen atoms, and with none chosen. In the lowest, no single atom with a U takes up much of them. Every start ended in that state. Other placements may be lower.", "The vacancy is set against the supercell relaxed without it, which lies 0.06 eV under the undistorted crystal. A learned potential (PET-OMat) gave DFT its first guesses, and found no other low minimum by pushing the atoms around this vacancy. Also relaxed: O1, 0.03 eV higher (its largest move is O's 0.38 Å, its shortest new contact is Mn–Si at 2.80 Å and its highest filled level lies about 0.4 eV above the valence band); O3, 0.35 eV higher (its largest move is O's 0.50 Å and its shortest new contact is Si–Si at 2.57 Å).", "The remaining notes are on the crystal's structure and ground state.", "The crystal lies 5 meV per atom above another structure of this formula, a measured one (COD 1544673) in space group P-1."]}, "run_times": {"this_property": ["The learned potential PET-OMat, relaxations of a supercell with a vacancy (119 atoms, 3 defect positions): 6.4 min on 16 vCPUs (AMD EPYC).", "r²SCAN+U relaxation in a fixed cell, 10 runs (4 k-points, spin-polarised): from 64 s to 2.1 min (both of those: 119 atoms, 7 steps) on 16 vCPUs, summing to 15 min.", "r²SCAN+U relaxation in a fixed cell, 3 runs (119 atoms, 4 k-points, spin-polarised): from 7 s (6 steps) to 9 s (8 steps) on one H100 GPU, summing to 23 s.", "r²SCAN+U single point, 2 runs (20 atoms, spin-polarised): 14 s (24 k-points) and 32 s (72 k-points) on 4 vCPUs (AMD EPYC 9R45).", "r²SCAN+U single point, 2 runs (119 atoms, 12 k-points, spin-polarised): 87 s to 2.2 min each on 16 vCPUs (AMD EPYC).", "r²SCAN+U single point (120 atoms, 12 k-points, spin-polarised): 6 s on one H100 GPU.", "Together these used 6.7 vCPU-hours and 29 s of an H100.", "Its runs, timed or not, include those on the perfect crystal, but not any shared ones behind its element's energy."]}}